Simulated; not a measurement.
{"formula": "C12H26Cl2N2O2", "space_group": "P-1", "property": "spin–orbit splittings at the band edges", "method": {"name": "r²SCAN with spin–orbit coupling", "program": "dft", "known_error": "In our tests on 11 semiconductors with no atom heavier than tellurium, r²SCAN's split-off energies were typically 5% under the measured ones (in Carrier and Wei, arXiv:cond-mat/0403409), while its gaps are usually too narrow, and its spin splittings have had only one test against measurement (Sakano et al., arXiv:1205.3005)."}, "notes": ["The bands, and so the gap, were made self-consistent with spin–orbit coupling, with no atom moved.", "The crystal has an inversion, which with time reversal keeps every level twofold, so no band's spins are split.", "Coordinates of k are in the reciprocal axes of the conventional cell.", "The remaining notes are on the crystal's structure and ground state.", "In a crystal of molecules, the gap in r²SCAN+rVV10 was typically 35 to 45% narrower than by G₀W₀ in our tests."], "structure": {"cell": {"a": 5.702, "b": 7.066, "c": 9.888, "alpha": 104.45, "beta": 95.24, "gamma": 110.03}, "sites": [["C", "2i", 0.0167, 0.035, 0.4338], ["C", "2i", 0.1286, 0.8956, 0.8467], ["C", "2i", 0.1198, 0.7544, 0.7009], ["C", "2i", 0.1654, 0.7666, 0.946], ["C", "2i", 0.2954, 0.6224, 0.8693], ["C", "2i", 0.3268, 0.6707, 0.7276], ["H", "2i", 0.0194, 0.3307, 0.0385], ["H", "2i", -0.0225, 0.9, 0.3405], ["H", "2i", 0.0633, 0.3782, 0.3394], ["H", "2i", 0.0424, 0.0688, 0.1464], ["H", "2i", 0.1674, 0.7617, 0.4955], ["H", "2i", 0.1726, 0.4564, 0.8456], ["H", "2i", 0.2088, 0.1491, 0.4454], ["H", "2i", 0.291, 0.0457, 0.8709], ["H", "2i", 0.2754, 0.8677, 0.0511], ["H", "2i", 0.3475, 0.9865, 0.6225], ["H", "2i", 0.422, 0.4381, 0.6327], ["H", "2i", 0.4773, 0.6466, 0.9314], ["H", "2i", 0.5127, 0.7993, 0.741], ["O", "2i", 0.2966, 0.4975, 0.6096], ["N", "2i", 0.1662, 0.8646, 0.5902], ["Cl", "2i", 0.3596, 0.7269, 0.3004]], "relaxed_in": "r²SCAN+rVV10", "starting_structure": "a measured one from the Crystallography Open Database"}, "values": {"r²SCAN_gap_without_the_coupling_eV": 6.07, "r²SCAN_gap_with_the_coupling_eV": 6.07, "valence_top_at": "zone-boundary point k = (0.5, 0, −0.5)", "conduction_bottom_at": "near k = (0.5, 0.02, −0.25)", "valence_spin_splitting_meV": 0, "valence_spin_splitting_coefficient_α_eV_Å": 0, "conduction_spin_splitting_meV": 0, "conduction_spin_splitting_coefficient_α_eV_Å": 0}, "ground_state": {"method": "r²SCAN+rVV10", "program": "dft", "energy_above_hull_meV_per_atom": 115, "magnetic_order": "none"}, "notes_on_the_results": {"notes": ["Without the coupling, neither edge is a threefold level that lies clear of the other bands, so no split-off energy is given."]}, "run_times": {"this_property": ["r²SCAN single point, 2 runs (44 atoms): 6 s (36 k-points) and 12 s (120 k-points) on 16 vCPUs (AMD EPYC).", "r²SCAN single point with band energies, 2 runs (44 atoms, 36 k-points): 8 s (bands at 33 k-points) and 12 s (bands at 116 k-points) on 16 vCPUs (AMD EPYC).", "r²SCAN+SOC single point with band energies (44 atoms, 36 k-points, with a search for the band edges over many further k-points): 16 s on 16 vCPUs (AMD EPYC).", "Together these used 14 vCPU-minutes."]}}